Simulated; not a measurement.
{"formula": "Cs2GdScSe4", "space_group": "P-3m1", "property": "magnetic ground state among collinear orders", "method": {"name": "r²SCAN+rVV10", "program": "dft", "known_error": "On compounds whose moments are Gd's in our tests, it told rightly whether a magnet has a net moment or is an antiferromagnet in 74 of 88, and gave a net moment to 14 of the 68 antiferromagnets. Its competing phases and elements may have used any of our builds. Put on one zero, their energies agreed within 0.13 meV per atom in nine of ten, but about one magnetic run in fifty ended in another state."}, "notes": ["The moments are spins alone, and a site's is that within a sphere whose radius is about 0.4 of its atom's shortest bond.", "The gap in r²SCAN+rVV10 is typically 20 to 30% too narrow, by our tests.", "The nearest spins form triangles, whose three spins can't all be opposed. So a non-collinear order, which this search leaves out, may be lower."], "caution": "Some of these results are doubtful; see the notes after them.", "structure": {"cell": {"a": 4.135, "c": 16.535}, "sites": [["Cs", "2d", "1/3", "2/3", 0.2555], ["Gd", "1a", 0, 0, 0], ["Sc", "1b", 0, 0, 0.5], ["Se", "2d", "1/3", "2/3", 0.586], ["Se", "2d", "1/3", "2/3", 0.9022]], "relaxed_in": "r²SCAN+rVV10", "starting_structure": "a calculated one from the Open Quantum Materials Database"}, "values": {"magnetic_order": "antiferromagnetic", "kind_of_order_is_decided_in_this_method": true, "net_moment_μB_per_formula_unit": 0.0, "site_moments_μB": {"Gd": [6.99, -6.99]}, "list_of_orders": [{"order": "the ground state's order (spins opposed in 2/3 of the Gd–Gd pairs at 4.13 Å, 2/3 at 7.16 Å and none at 16.53 Å)", "energy_meV_per_magnetic_atom": -1.6}, {"order": "spins opposed in 2/3 of the Gd–Gd pairs at 4.13 Å, 2/3 at 7.16 Å and all at 16.53 Å", "energy_meV_per_magnetic_atom": -1.6}, {"order": "spins opposed in 2/3 of the Gd–Gd pairs at 4.13 Å, 1/3 at 7.16 Å and all at 16.53 Å", "energy_meV_per_magnetic_atom": -1.4}, {"order": "spins opposed in none of the Gd–Gd pairs at 4.13 Å, none at 7.16 Å and all at 16.53 Å", "energy_meV_per_magnetic_atom": 0.0}, {"order": "parallel spins", "energy_meV_per_magnetic_atom": 0}]}, "ground_state": {"method": "r²SCAN+rVV10", "program": "dft", "energy_above_hull_meV_per_atom": 13}, "notes_on_the_results": {"notes": ["By their coarse meshes of k-points, the list's energies can be several meV off.", "Spins are opposed in 2/3 of the Gd–Gd pairs at 4.13 Å. The spins form alternating (100) layers, 3.6 Å apart.", "This is the lowest state found from five collinear starts. The list's distances and energies, per Gd, are from rougher runs with fewer k-points, on the structure relaxed from parallel spins. With the full k-points, and relaxed only where that promised a gain, this state lies 1.4 meV per Gd below parallel spins. Relaxing this order promised next to no gain, so its structure is the one to which the parallel start relaxed."]}}